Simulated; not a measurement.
{"formula": "BaMg10Ag2", "space_group": "Fmmm", "property": "optical response and colour of a metal", "method": {"name": "r²SCAN", "program": "dft", "known_error": "In our tests on 21 metals, its reflectance near 633 nm missed the measured one by 4 percentage points in the median, but by 19 to 28 in copper, TiN and AuAl₂, and in an earlier test by 38 in VN."}, "notes": ["The spectrum is that of independent particles, without local fields or spin–orbit coupling. The free electrons' damping isn't calculated, but taken as 0.1 eV. The transitions between bands are smeared by 0.1 eV, and their lifetimes, which would smooth peaks and dips, are left out.", "A reflectance is a flat surface's at normal incidence, and the colour is that of its mirror reflection in daylight. They and ε are means over polarisations. The film is free-standing and has that mean ε, and the sunlight is AM1.5G. The sphere is far smaller than the wavelength, and a value for a range is a mean over photon energy.", "The lowest plasmon is taken as the first energy at which ε₁ rises through zero with an ε₂ under 2, or under 5 if that zero is sharp. The strongest peak of energy loss can lie far higher. Over 8 eV ε₁ often grazes zero, so the plasmon can be many eV wide, and another zero could have counted. Its energy hasn't been tested against measurement."], "structure": {"cell": {"a": 5.765, "b": 14.499, "c": 14.811}, "sites": [["Ba", "4a", 0, 0, 0], ["Mg", "8e", 0.25, 0.25, 0], ["Mg", "16m", 0, 0.107, 0.3821], ["Mg", "16m", 0, 0.171, 0.1815], ["Ag", "8d", 0.25, 0, 0.25]], "relaxed_in": "r²SCAN", "starting_structure": "a calculated one from the Alexandria database"}, "values": {"unscreened_plasma_energy_of_free_electrons_eV": 4.57, "least_unscreened_plasma_energy_over_polarisations_eV": 4.08, "polarisation_of_plasmon_and_onset": "along a", "lowest_plasmon_eV": 9.81, "interband_onset_eV": null, "reflectance_percent": {"450 nm": 76, "550 nm": 78, "633 nm": 79, "650 nm": 79}, "permittivity_at_633_nm": {"ε1": -21, "ε2": 15}, "interband_ε2": {"0.5 eV": 131, "0.75 eV": 67, "1 eV": 35, "1.25 eV": 30, "1.5 eV": 29, "2 eV": 14, "3 eV": 5.3, "5 eV": 1.7}, "plasmonic_quality_−ε1/ε2_at_633_nm": 1.4, "colour_CIELAB": {"L*": 91, "a*": 0, "b*": 1, "C*": 1}, "sunlight_absorbed_by_an_opaque_piece_percent": 21, "daylight_through_a_10_nm_film_percent": 27, "width_of_hyperbolic_range_eV": 0.0, "absorption_of_a_small_sphere_in_water_um2_per_um3": {"400 to 700 nm": 13, "700 to 1350 nm": 3.0}, "mean_interband_ε2_from_800_to_2500_nm": 51}, "ground_state": {"method": "r²SCAN", "program": "dft", "energy_above_hull_meV_per_atom": 38, "magnetic_order": "none"}, "notes_on_the_results": {"notes": ["The free electrons' plasma energy is 4.57 eV (5.1 along a, 4.5 along b and 4.1 along c). The plasmon is given for light polarised along a, where the crystal conducts best. With the transitions between bands, the lowest plasmon lies at 9.81 eV, where that polarisation's ε₁ rises through zero and ε₂, with the free electrons' part, is 0.39.", "For light polarised along a, the ε₂ of the transitions between bands is already over 1 at 0.3 eV, the lowest energy that is looked at, so no onset is given. A clear window, in which it stays under 1 just above the plasmon, is looked for only where the plasmon lies under 5 eV.", "The absorption of a small sphere of it in water has no strong, clear peak between 0.5 and 5 eV, but rises to 302 μm² per μm³ by 5 eV. The sphere's plasmon needs ε₁ near −3.5 and a small ε₂."]}, "run_times": {"this_property": ["r²SCAN single point with independent-particle optics (13 atoms, 180 k-points, 90-point k-mesh for the optics, 169 bands, k·p interpolation between the k-points): 99 s on 4 vCPUs (AMD EPYC)."]}}